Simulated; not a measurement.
{"formula": "MnRu5Ga6", "space_group": "Immm", "property": "Mössbauer parameters", "of": {"nucleus": "99Ru"}, "method": {"name": "r²SCAN", "program": "dft", "known_error": "In our tests its isomer shifts missed 11 measured ones by 0.06 mm/s on average, of a range of 1.9."}, "notes": ["The parameters are for atoms at rest. Velocities are for the γ ray of 89.4 keV. The coupling is eQVzz, for the excited level's tabulated quadrupole moment Q of +231 mb (Stone, IAEA, INDC(NDS)-0833, 2021). A site's number counts its element's sites in the structure's order.", "The hyperfine field rests on the calculated magnetic order, leaves out its orbital and dipolar parts, which can be as large, and isn't given as a value. In our tests on two oxides, with parallel spins, it was 0.9 and 2.9 times the measured one.", "The isomer shift is against Ru metal, from the density at the nucleus by a straight line that is fitted to the measured shifts of 11 sites. Four of those are complex ions, which we calculated in salts of our own choice. We haven't compared this nucleus's calculated couplings with measured ones.", "The gradients are those of the magnetic state, whose order, uneven filling of the orbitals or slight distortion can give a site a gradient or an asymmetry that the structure's symmetry forbids.", "Where the asymmetry is near 1, the signs and Vzz's axis say little.", "The remaining notes are on the crystal's structure and ground state.", "r²SCAN can give a metal moments that are too large, or that the real one lacks, and can choose the wrong order."], "structure": {"cell": {"a": 4.229, "b": 6.078, "c": 12.718}, "sites": [["Mn", "2a", 0, 0, 0], ["Ru", "2d", 0.5, 0, 0.5], ["Ru", "4i", 0, 0, 0.3304], ["Ru", "4j", 0.5, 0, 0.1507], ["Ga", "4h", 0, 0.2293, 0.5], ["Ga", "8l", 0, 0.2598, 0.1726]], "relaxed_in": "r²SCAN", "starting_structure": "a calculated one from the Alexandria database"}, "values": {"sites": {"Ru1": {"isomer_shift_mm_per_s": -0.55, "quadrupole_coupling_mm_per_s": 0.34, "Vzz_1e21_V_per_m2": 4.39, "asymmetry": 0.53, "Vzz_axis": "along b", "contact_hyperfine_field_T": null}, "Ru2": {"isomer_shift_mm_per_s": -0.63, "quadrupole_coupling_mm_per_s": -0.05, "Vzz_1e21_V_per_m2": -0.71, "asymmetry": 0.97, "Vzz_axis": "along b", "contact_hyperfine_field_T": null}, "Ru3": {"isomer_shift_mm_per_s": -0.6, "quadrupole_coupling_mm_per_s": 0.05, "Vzz_1e21_V_per_m2": 0.64, "asymmetry": 0.77, "Vzz_axis": "along c", "contact_hyperfine_field_T": null}}, "mean_isomer_shift_mm_per_s": -0.6}, "ground_state": {"method": "r²SCAN", "program": "dft", "energy_above_hull_meV_per_atom": 11, "magnetic_order": "antiferromagnetic"}, "notes_on_the_results": {"notes": ["At Ru1 the calculation gives a contact hyperfine field of zero.", "At Ru2 the calculation gives a contact hyperfine field of size 0.3 T.", "At Ru3, a coarser mesh of k-points changes the quadrupole coupling by 0.01 mm/s.", "At Ru3 the calculation gives a contact hyperfine field of zero.", "By Löwdin's projections, Ru1's d orbitals hold 7.60 electrons, and dxy + dx²−y² − (dxz + dyz)/2 − dz² is −0.11, with z along the axis of Vzz; Ru2's d orbitals hold 7.58 electrons, and dxy + dx²−y² − (dxz + dyz)/2 − dz² is −0.01, with z along the axis of Vzz; Ru3's d orbitals hold 7.58 electrons, and dxy + dx²−y² − (dxz + dyz)/2 − dz² is −0.01, with z along the axis of Vzz. These counts move charge from anions to cations, so they compare only between sites with like neighbours, and to about 0.03 electron. A positive imbalance makes Vzz more positive, but uneven p orbitals, which aren't counted, often outweigh it."]}, "run_times": {"this_property": ["r²SCAN single point with electric field gradients, 2 runs (24 atoms, spin-polarised): 68 s (256 k-points) and 2.0 min (576 k-points) on 16 vCPUs (AMD EPYC).", "r²SCAN single point (24 atoms, 256 k-points, spin-polarised): 1.7 min on 16 vCPUs (AMD EPYC).", "Together these used 78 vCPU-minutes."]}}